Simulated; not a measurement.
{"formula": "V5Ge3C", "space_group": "P6_3/mcm", "property": "relaxed structure and formation energy", "method": {"name": "r²SCAN", "program": "dft", "known_error": "On magnetic metals in our tests, it missed measured formation enthalpies by 0.08 eV per atom and volumes by 2% on average. Its competing phases and elements may have used any of our builds. Put on one zero, their energies agreed within 0.13 meV per atom in nine of ten, but about one magnetic run in fifty ended in another state."}, "notes": ["A learned potential took the relaxation's first steps, and DFT finished it. No distortion of lower symmetry was looked for, except any that an order of spins or orbitals brings, so the crystal may be unstable against one.", "The hull is built from a list of measured and predicted phases of these elements, in the same method. Most of those were relaxed by a learned potential and then loosely by DFT, which in a few left the potential's cell as it was.", "In our tests the cohesive energies of 22 transition metals missed by 0.4 eV per atom on average, and a compound carries its elements' errors in proportion.", "The states at the Fermi level are averaged over about 0.1 eV.", "A label such as V1 counts that element's sites, in the structure's order.", "The formation energy is relative to bcc V, diamond Ge and graphite.", "Our list of phases has no other structure of this formula, so none was compared."], "caution": "Some of these results are doubtful; see the notes after them.", "values": {"formation_energy_eV_per_atom": -0.469, "energy_above_hull_meV_per_atom": 21, "cohesive_energy_eV_per_atom": 5.2, "band_gap_eV": 0.0, "states_at_fermi_level_per_eV_per_atom": 0.6, "unenhanced_sommerfeld_coefficient_mJ_per_K2_per_mol_of_atoms": 1.41, "density_g_per_cm3": 7.04, "volume_Å3_per_atom": 12.7, "magnetic_order": "antiferromagnetic", "kind_of_order_is_decided_in_this_method": true, "net_moment_μB_per_formula_unit": 0.0, "dimensions_of_bonding": 3, "is_polar": false, "nearest_neighbours_Å": {"V–C": 2.06, "V–Ge": 2.53}, "neighbours": {"V1": "6 Ge at 2.53 Å and 8 V (2 at 2.53 and 6 at 3.14 Å)", "V2": "2 C at 2.06 Å (76° apart), 5 Ge (2 at 2.54, 1 at 2.66 and 2 at 2.85 Å) and 10 V (2 at 2.81, 4 at 3.01 and 4 at 3.14 Å)", "Ge": "9 V at 2.53 to 2.85 Å and 2 Ge at 2.88 Å", "C": "6 V at 2.06 Å [CV₆ octahedron, angles 86 to 94°]"}, "lowest_mixture_of_other_formulas": [{"formula": "V10Ge6C", "space_group": "P-31m", "share_of_atoms": 0.708, "formation_energy_eV_per_atom": -0.481, "structure_is_by_analogy": true}, {"formula": "V2GeC", "space_group": "P6_3/mmc", "share_of_atoms": 0.278, "formation_energy_eV_per_atom": -0.536, "structure_is_from": "the Materials Project"}, {"formula": "Ge", "share_of_atoms": 0.014}], "energy_above_that_mixture_meV_per_atom": 21}, "structure": {"cell": {"a": 7.216, "c": 5.069}, "sites": [["V", "4d", "1/3", "2/3", 0], ["V", "6g", 0.2252, 0, 0.25], ["Ge", "6g", 0.5942, 0, 0.25], ["C", "2b", 0, 0, 0]], "relaxed_in": "r²SCAN", "before_relaxation": {"source": "a calculated one from the Open Quantum Materials Database", "space_group": "P6_3/mcm", "cell": {"a": 7.234, "c": 5.077}, "sites": [["V", "4d", "1/3", "2/3", 0], ["V", "6g", 0.2252, 0, 0.25], ["Ge", "6g", 0.5943, 0, 0.25], ["C", "2b", 0, 0, 0]]}}, "notes_on_the_results": {"notes": ["The relaxed crystal is itself among the listed phases, one from OQMD.", "DFT often gives a metal weak moments that the real one lacks, so this one's may not be real."]}, "run_times": {"relaxation_and_ground_state": ["The learned potential PET-OMat, first guess at the structure, which DFT may not use (18 atoms): 8 s on 4 vCPUs (Intel Xeon).", "r²SCAN single point, 4 runs (18 atoms): from 24 s to 56 s (both of those: 80 k-points, spin-polarised) on 4 vCPUs, summing to 2.7 min.", "r²SCAN single point, 51 runs (18 atoms, spin-polarised): from 8 s to 3.6 min (both of those: 288 k-points, light settings) on 16 vCPUs, summing to 42 min.", "r²SCAN relaxation (18 atoms, 200 k-points, 5 steps): 20 s on 4 vCPUs (AMD EPYC 9R45).", "r²SCAN relaxation, 2 runs (18 atoms): 7 s (200 k-points, 5 steps) and 82 s (216 k-points, spin-polarised, 6 steps) on 16 vCPUs (AMD EPYC).", "r²SCAN single point with band energies (18 atoms, 420 k-points, bands at 276 k-points, spin-polarised): 2.0 min on 16 vCPUs (AMD EPYC).", "Together these used 12 vCPU-hours."]}}